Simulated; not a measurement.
{"formula": "BaSr2Al9", "space_group": "R-3m", "property": "electric field gradients and quadrupole couplings", "method": {"name": "r²SCAN", "program": "dft", "known_error": "In our tests on 74 crystals, 83 quadrupole couplings of various elements lay typically 10% from the measured ones, and within 25% four times in five, though small ones can be far off."}, "notes": ["The gradients are for atoms at rest. Vzz is the tensor's principal value of largest size. A coupling is the size of eQVzz/h, for the isotope's tabulated quadrupole moment Q (Stone, IAEA, INDC(NDS)-0833, 2021). A site's number counts its element's sites in the structure's order."], "caution": "Some of these results are doubtful; see the notes after them.", "values": {"sites": {"Ba": {"Vzz_1e21_V_per_m2": 5.36, "asymmetry": 0.0, "isotope": "137Ba", "quadrupole_coupling_size_MHz": 30.6, "highest_NQR_line_MHz": 15.3}, "Sr": {"Vzz_1e21_V_per_m2": 0.57, "asymmetry": 0.0, "isotope": "87Sr", "quadrupole_coupling_size_MHz": 4.2, "highest_NQR_line_MHz": 0.699}, "Al1": {"Vzz_1e21_V_per_m2": 1.01, "asymmetry": 0.0, "Vzz_axis": "along c", "isotope": "27Al", "quadrupole_coupling_size_MHz": 3.56, "highest_NQR_line_MHz": 1.07}, "Al2": {"Vzz_1e21_V_per_m2": -1.53, "asymmetry": 0.0, "Vzz_axis": "along c", "isotope": "27Al", "quadrupole_coupling_size_MHz": 5.43, "highest_NQR_line_MHz": 1.63}, "Al3": {"Vzz_1e21_V_per_m2": 0.84, "asymmetry": 0.4, "Vzz_axis": "at 65° to its shortest bond (to Al)", "isotope": "27Al", "quadrupole_coupling_size_MHz": 2.98, "highest_NQR_line_MHz": 0.867}}}, "structure": {"cell": {"a": 5.896, "c": 26.973}, "sites": [["Ba", "3a", 0, 0, 0], ["Sr", "6c", 0, 0, 0.1418], ["Al", "3b", 0, 0, 0.5], ["Al", "6c", 0, 0, 0.3356], ["Al", "18h", 0.163, 0.837, 0.2523]], "relaxed_in": "r²SCAN", "starting_structure": "a calculated one from the Alexandria database"}, "ground_state": {"method": "r²SCAN", "program": "dft", "energy_above_hull_meV_per_atom": 52, "magnetic_order": "none"}, "notes_on_the_results": {"notes": ["At Al1, a coarser mesh of k-points changes the gradient by 8%.", "By Löwdin's projections, Al1's p orbital along the axis of Vzz holds 0.64 electrons, and the two across it 0.77 each on average; Al2's p orbital along the axis of Vzz holds 0.71 electrons, and the two across it 0.65 each on average; Al3's p orbital along the axis of Vzz holds 0.63 electrons, and the two across it 0.74 each on average. These counts move charge from anions to cations, so they compare only between sites with like neighbours, and to about 0.03 electron. In our tests an imbalance of under 0.2 electron followed the gradient poorly.", "At Ba and Sr, a coarser mesh of k-points may change the gradient by up to a quarter, or by 0.04 × 10²¹ V/m² where it is small."]}, "run_times": {"this_property": ["r²SCAN single point with electric field gradients (12 atoms, 864 k-points): 6 s on 16 vCPUs (AMD EPYC).", "r²SCAN single point with electric field gradients (12 atoms, 392 k-points): 14 s on 4 vCPUs (AMD EPYC).", "r²SCAN single point (12 atoms, 392 k-points): 17 s on 4 vCPUs (AMD EPYC).", "Together these used 3.7 vCPU-minutes."]}}